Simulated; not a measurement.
{"formula": "NaLiCO3", "space_group": "P-6", "property": "orbital make-up of the electronic states", "method": {"name": "r²SCAN, with Löwdin's projections of the states", "program": "our DFT code", "known_error": "In our tests on 61 crystals, our DFT code and VASP agreed within 0.05 eV on a centre and 1 point on a share nine times in ten, but another choice of orbitals often changes a share by 10 to 60% of itself, and typically moves a centre by 0.1 eV, or by 0.3 for an early metal's d and 0.7 for a metal's p."}, "notes": ["Our DFT code projects the states on free atoms' orbitals, made orthogonal by Löwdin's method, and our own script averages over energy, so counts and shares are approximate.", "A shell's centre is the mean energy of the middle 80% of its filled states, over all its element's atoms, and its marks are the means around their 10% and 90% points. Its count includes its share of the bonds, so a formally empty shell has one too.", "What a shell has below the lowest energy that is counted, as in the 2s bands of N, O and F, is left out, so its count can be short.", "Energies are from the valence-band top, and states are counted down to −12 eV. A shell may have gaps between its marks, so its centre is a mean and needn't be a level. Weight in a distant band can pull a mark far out, and the centre too.", "The shares of the highest filled and the lowest empty state are means over any states that are degenerate with them. Those within 0.3 eV can differ, since a flatter band nearby can outweigh that state.", "The rest of the states lies in shells that aren't named, such as most elements' outer s, or in no orbital, as between the atoms. At the lowest empty state it is so large that the named shells are a poor description. Most metals' empty p shells aren't projected on, so their neighbours' counts and shares take in part of that weight.", "The remaining notes are on the crystal's structure and ground state.", "The gap in r²SCAN is typically 20 to 30% too narrow, by our tests."], "values": {"filled_shells": {"C 2p": {"electrons_per_atom": 1.4, "centre_eV": -6.02, "lower_mark_eV": -6.6, "upper_mark_eV": -5.2}, "O 2p": {"electrons_per_atom": 4.9, "centre_eV": -3.12, "lower_mark_eV": -7.0, "upper_mark_eV": -0.6}}, "shares_within_0.3_eV_of_the_valence_band_top_percent": {"O 2p": 99, "the rest": 1}, "shares_within_0.3_eV_of_the_conduction_band_bottom_percent": {"C 2p": 41, "O 2p": 30, "the rest": 28}, "shares_of_the_highest_filled_state_percent": {"O 2p": 99, "the rest": 1}, "shares_of_the_lowest_empty_state_percent": {"the rest": 100}}, "structure": {"cell": {"a": 14.302, "c": 3.28}, "sites": [["Na", "3j", 0.077, 0.2175, 0], ["Na", "3j", 0.1077, 0.5358, 0], ["Na", "3j", 0.4526, 0.2127, 0], ["Li", "3k", 0.2093, 0.7685, 0.5], ["Li", "3k", 0.2275, 0.1413, 0.5], ["Li", "3k", 0.5126, 0.414, 0.5], ["C", "1b", 0, 0, 0.5], ["C", "1d", "1/3", "2/3", 0.5], ["C", "1f", "2/3", "1/3", 0.5], ["C", "3j", 0.0151, 0.6804, 0], ["C", "3k", 0.3421, 0.0119, 0.5], ["O", "3j", 0.1165, 0.7107, 0], ["O", "3j", 0.2493, 0.233, 0], ["O", "3j", 0.4213, 0.3659, 0], ["O", "3k", 0.0813, 0.3376, 0.5], ["O", "3k", 0.0938, 0.0081, 0.5], ["O", "3k", 0.2403, 0.5799, 0.5], ["O", "3k", 0.3351, 0.0983, 0.5], ["O", "3k", 0.4355, 0.019, 0.5], ["O", "3k", 0.5722, 0.3232, 0.5]], "relaxed_in": "r²SCAN", "starting_structure": "a calculated one from the Materials Project"}, "ground_state": {"method": "r²SCAN", "program": "our DFT code", "energy_above_hull_meV_per_atom": 0, "magnetic_order": "none"}, "run_times": {"this_property": ["Our DFT code, r²SCAN single point with density of states (54 atoms, 72 k-points, 425-point k-mesh for the density of states): 1.9 min on 16 vCPUs (AMD EPYC)."]}}